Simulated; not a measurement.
{"formula": "Bi2MnTe4", "space_group": "R-3m", "property": "relaxed structure and ground state", "method": {"name": "r²SCANh", "program": "dft", "in_general": "The crystal is relaxed with density functional theory in a plane-wave PAW code, using r²SCANh, a hybrid of r²SCAN with a tenth of exact exchange, with spin. DFT starts from a learned potential's guess (PET-MAD or PET-OMat) where that lies near the starting structure, and from the starting structure too where the guess goes far. A few collinear magnetic orders are tried wherever a moment survives, and the relaxation keeps the starting symmetry unless such an order lowers it. All this is at 0 K, for perfectly ordered crystals, without zero-point energy, spin–orbit coupling, a Hubbard U or long-range dispersion forces. Here r²SCAN relaxes each crystal first and searches its magnetic orders. r²SCANh then relaxes it again on a coarser k-mesh, and its energy is corrected to the usual mesh by the change that r²SCAN shows between the two. That leaves an error of about 2 meV per atom in an insulator, and up to 20 in a metal. Where both functionals give a crystal no moments and a gap of over 0.15 eV, and r²SCAN shows that the coarser mesh displaces its structure, that is corrected in the same way.", "caveats": ["Spin–orbit coupling, which is left out, may narrow or close this gap. In our tests on 266 insulators with bismuth, pooled over methods from PBE and r²SCAN to hybrids and G₀W₀, it took 0.45 eV off the gap in the median, and up to 1.7."]}, "values": {"volume_Å3_per_atom": 33.1, "density_g_per_cm3": 7.05, "formation_energy_eV_per_atom": -0.385, "band_gap_eV": 1.49, "least_direct_gap_eV": 1.56, "magnetic_order": "antiferromagnetic", "net_spin_moment_μB_per_formula_unit": 0.0, "largest_atomic_spin_moment_μB": 4.58}, "structure": {"cell": {"a": 4.336, "c": 42.679}, "sites": [["Bi", "6c", 0, 0, 0.4201], ["Mn", "3a", 0, 0, 0], ["Te", "6c", 0, 0, 0.1269], ["Te", "6c", 0, 0, 0.2966]], "relaxed_in": "r²SCANh", "starting_structure": "a measured one from the Crystallography Open Database", "before_relaxation": {"space_group": "R-3m", "cell": {"a": 4.334, "c": 40.91}, "sites": [["Bi", "6c", 0, 0, 0.4249], ["Mn", "3a", 0, 0, 0], ["Te", "6c", 0, 0, 0.1333], ["Te", "6c", 0, 0, 0.2944]]}}, "measured": ["Measured at an unlisted temperature: a = 4.334 Å and c = 40.910 Å (Lee et al., CrystEngComm, 2013; COD 7210230). The relaxed volume is 4.4% larger. In the measured cell, the relaxed fractional coordinates put every atom within 0.27 Å of its measured place."], "notes_on_the_results": {"notes": ["Relaxed Bi₂MnTe₄: space group R-3m, 7 atoms in the primitive cell, 33.10 Å³ per atom, 7.05 g/cm³", "Neighbours: Bi has 6 Te (3 at 3.03 and 3 at 3.29 Å) [BiTe₆ octahedron, angles 82 to 93°]. Mn has 6 Te at 2.95 Å [MnTe₆ octahedron, angles 86 to 94°]. Te1 has 3 Bi at 3.03 Å. Te2 has 3 Mn at 2.95 Å and 3 Bi at 3.29 Å.", "The strongest bonds, judged by their lengths, form layers, and the shortest contact between those is Te–Te at 4.22 Å.", "DFT ends in this structure both from the starting structure and from a learned potential's guess. Those two relaxations were in r²SCAN, from whose result r²SCANh went on.", "Formation energy: −0.385 eV per atom, from rhombohedral Bi (space group R-3m), antiferromagnetic δ-Mn (space group Im-3m, not its usual form) and trigonal Te (space group P3_121).", "Magnetism: undecided, since r²SCANh can't rank its best parallel and opposed orders. The results here are for the one that is antiferromagnetic, with no net moment. Spins are parallel out to 13.01 Å, and opposed in all of the Mn–Mn pairs at 14.44 Å and in none at 15.02 Å. The spins form alternating (001) layers, 14.2 Å apart. The moments within atomic spheres, whose radii are about 0.4 of each atom's shortest bond and so grow with it, are Mn ±4.58, Te1 ±0.04 μB. r²SCAN searched the magnetic orders from six collinear starts, and its best with opposed spins was then relaxed in r²SCANh, as were parallel spins. In r²SCANh it lies 0.1 meV per Mn below them, which is too little to rank them. The order that can't be ranked against this one has a net moment. In r²SCAN itself, the best order with opposed spins lies 1.2 meV per Mn below parallel spins.", "r²SCAN had relaxed the crystal to 33.16 Å³ per atom.", "Band gap (r²SCANh): 1.49 eV, indirect. The least direct gap is 1.56 eV. That is in the zone of the magnetic cell, which is twice as large as the crystal's primitive cell and folds its bands. Spin–orbit coupling, which is left out, may narrow or close this gap. In our tests on 266 insulators with bismuth, pooled over methods from PBE and r²SCAN to hybrids and G₀W₀, it took 0.45 eV off the gap in the median, and up to 1.7. On this structure r²SCAN's gap is 1.10 eV, and its least direct gap is 1.21 eV."]}, "run_times": {"this_calculation": ["r²SCAN single point, 13 runs (spin-polarised): from 15 s (7 atoms, 64 k-points, light settings) to 52 s (7 atoms, 196 k-points) on 4 vCPUs, summing to 6.2 min.", "r²SCAN single point, 4 runs (spin-polarised): from 10 s (14 atoms, 64 k-points, light settings) to 41 s (28 atoms, 64 k-points, light settings) on 16 vCPUs (AMD EPYC), summing to 81 s.", "r²SCAN relaxation, 2 runs (7 atoms, 49 k-points, spin-polarised): 1.8 min (6 steps) and 2.2 min (12 steps) on 4 vCPUs (Intel Xeon).", "r²SCAN relaxation, 3 runs (spin-polarised): from 28 s (7 atoms, 200 k-points, 7 steps) to 43 s (14 atoms, 100 k-points, 6 steps) on 16 vCPUs (AMD EPYC), summing to 1.8 min.", "r²SCANh single point, 5 runs (spin-polarised): from 88 s (7 atoms, 50 k-points) to 2.4 min (14 atoms, 25 k-points) on 16 vCPUs (AMD EPYC), summing to 9.8 min.", "PBEsol+U single point, 3 runs (16 k-points, spin-polarised): from 8 s (7 atoms) to 20 s (14 atoms) on 4 vCPUs (Intel Xeon), summing to 46 s.", "r²SCANh relaxation, 2 runs (spin-polarised): 5.9 min (7 atoms, 50 k-points, 5 steps) and 14 min (14 atoms, 25 k-points, 4 steps) on 16 vCPUs.", "r²SCAN single point with band energies, 3 runs (14 atoms, 100 k-points, spin-polarised): from 20 s (bands at 15 k-points) to 41 s (bands at 38 k-points) on 16 vCPUs (AMD EPYC), summing to 86 s.", "r²SCANh single point with band energies (14 atoms, 25 k-points, bands at 6 k-points, spin-polarised): 8.5 min on 16 vCPUs (Intel Xeon).", "Together these used 12 vCPU-hours."]}}